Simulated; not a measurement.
{"formula": "BaCa(CO3)2", "space_group": "P2_1/m", "property": "point defect", "of": {"defect": "Ba on Ca's site"}, "method": {"name": "HSE06 supercell at one k-point, with the atoms held where r²SCAN left them after a search in PBEsol, and corrected for its size", "program": "VASP 6.6.1, with our DFT code for the band gap and the permittivities, and pydefect 0.10.1 for the correction", "known_error": "This sort of defect wasn't checked systematically, but donors' levels deeper than 0.1 eV were 0.3 eV from measured ones on average, and anion vacancies' 0.5 eV."}, "notes": ["Charges from +2 to −2 were calculated, in a supercell of 80 atoms whose images lie 10.3 Å apart. There, at one mean-value k-point, away from Γ, VASP relaxed 14 defect structures with PBEsol, and then, with r²SCAN, the best at each charge that the defect held. A relaxation stops, often at its first step in the second functional, once it is predicted to gain under 4 meV more in the first or 8 meV in the second, and that gain is counted. One that runs out of steps may have up to 50 meV left. The size correction (after Kumagai and Oba) uses a static permittivity of 7.4 to 9.6 by axis.", "An electron that might trap itself beside it wasn't sought.", "The remaining notes are on the crystal's structure and ground state.", "The gap in r²SCAN is typically 20 to 30% too narrow, by our tests."], "caution": "Some of these results are doubtful; see the notes after them.", "structure": {"cell": {"a": 6.541, "b": 5.249, "c": 8.094, "beta": 106.21}, "sites": [["Ba", "2e", 0.2102, 0.25, 0.3518], ["Ca", "2e", 0.3038, 0.25, 0.8767], ["C", "2e", 0.7478, 0.25, 0.399], ["C", "2e", 0.7531, 0.25, 0.8854], ["O", "2e", 0.64, 0.25, 0.5085], ["O", "2e", 0.9374, 0.25, 0.8638], ["O", "4f", 0.1923, 0.5382, 0.6538], ["O", "4f", 0.3475, 0.5394, 0.1064]], "relaxed_in": "r²SCAN", "starting_structure": "a measured one from the Crystallography Open Database"}, "values": {"stable_charges": null, "transition_levels": null}, "ground_state": {"method": "r²SCAN", "program": "our DFT code", "energy_above_hull_meV_per_atom": 0, "magnetic_order": "none"}, "notes_on_the_results": {"notes": ["VASP then ran HSE06 on four of the defect's structures and on the perfect cell, with the atoms held. Those are the states that were stable in r²SCAN or might become so, and the hybrid hasn't tested any other charge. The valence-band top is the perfect cell's highest level, moved by r²SCAN's step from its k-point to the true top, and the gap of 6.7 eV is HSE06's by our DFT code.", "Its levels in HSE06 aren't settled, since the study in r²SCAN, with self-interaction taken out, traps a hole on it, and the hybrid binds it less than that study does, and by under 0.6 eV if at all, on a structure from that study.", "Counting from the valence-band top, the study from r²SCAN's energies, in the same gap, has (+1/0) at 0.91 eV; (0/−1) at 5.56 eV; (−1/−2) at 5.57 eV. That study's energy at a charge of +1 isn't plain r²SCAN's, whose self-interaction tends to spread a carrier. The trapped hole's energy is taken from its orbital, as calculated in the same structure without that carrier. Not all of that study's levels are settled.", "These further numbers aren't settled. By HSE06's own states, at +1, 0, −1 and −2, (+1/0) lies 0.08 eV inside the valence band, and (0/−2) lies 0.97 eV below the conduction-band bottom."]}, "run_times": {"this_property": ["Our DFT code, r²SCAN single point (20 atoms, 36 k-points): 9 s on 4 vCPUs (AMD EPYC).", "Our DFT code, HSE06 single point with band energies (20 atoms, 24 k-points, bands at 2 k-points): 53 s on 16 vCPUs (AMD EPYC).", "Our DFT code, r²SCAN single point with band energies (20 atoms, 72 k-points, bands at 4 k-points): 15 s on 4 vCPUs (AMD EPYC).", "Our DFT code, r²SCAN DFPT Γ-point phonons, permittivity and Born charges with their ground state (20 atoms, 36 k-points, further k-points of its own for the field's response): 36 s on 16 vCPUs (AMD EPYC).", "pydefect, finite-size charge corrections, 25 runs: 2 to 3 s each on 4 vCPUs, summing to 56 s.", "Its runs, timed or not, include those on the perfect crystal, and the semilocal search for the defect's structures."]}}